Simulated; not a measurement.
{"subject": "Segregation of Al in place of Mo to the coincidence interface of tetragonal MoSi2(110) with Ti-terminated TiN(111)", "series": ["Guests in place of Mo at the coincidence interface of tetragonal MoSi2(110) with Ti-terminated TiN(111), in which the guest changes", "Al in place of Mo at the interfaces of MoSi2 (C11b), in which the other material or the faces that meet changes"], "method": "Plane-wave PAW r²SCAN, at a cutoff of 510 eV, with no spin–orbit coupling, zero-point energy or entropy. The periodic cell has 135 sites and one guest for every 0.71 nm² of the interface, 9.0 Å from its images. Its size is fixed, and its second interface, whose atoms are held, is 13.6 Å away across the MoSi2. The learned potential PET-MAD proposed forms at the interface from 38 starts. r²SCAN relaxed 5 of those forms, mostly the likeliest to be lowest. The perfect crystal, in a cell of 81 sites, was searched likewise. Throughout, the perfect crystal included, the guest replaces one Mo atom. It may prefer another sort of site, which isn't compared here. A guest beside a vacancy wasn't tried, and a large one may lie lower there. Nor was it tried on the sites of the TiN or inside that, where it may lie lower. Relaxations ran to 0.015 eV/Å, looser than the program's default, on 6 k-points with a Gaussian smearing of 0.25 eV. Each energy is a single point on 35 k-points, at a smearing of 0.15 eV, with a search for lower electronic states, extrapolated to no smearing. In those the program solves a few k-points and interpolates to the rest, which isn't its default, and the search's trials take a coarser mesh. The other cells' meshes are about as dense. The other methods are such single points on r²SCAN's lowest structures, scaled to their own volume of MoSi2: PBEsol (480 eV, lengths × 0.9978) and RPBE (480 eV, lengths × 1.0101). Neighbours are an element's atoms up to 1.25 times as far as its nearest. A segregation energy is a form's energy less that of the guest's lowest form in the perfect crystal, so a negative one means that the interface binds it. The perfect crystal's lowest form was also relaxed in r²SCAN in a cell of 432 sites. That changes its lowest energy by -0.36 eV in r²SCAN, -0.29 eV in PBEsol and -0.29 eV in RPBE, and the segregation energies count from there. Whether the guest would dissolve or precipitate isn't tested.", "known_errors": "In our tests on 6 cases at interfaces, twice the area moved the lowest segregation energy by 0.04 eV on average (8% of the mean size, and at most 0.11 eV), and the change in the work of separation by 0.07 eV on average (8% of the mean size, and at most 0.18 eV). Harder searches on other potentials found a form over 0.05 eV lower, in the bulk or at the interface, in none of 20 random cases, and on the faces in 4 of 20. None of those tests had a compound wire or SiO2. In MoSi2 and WSi2 a defect's energy can converge slowly with the cell's size. So a weak binding's sign may differ at a lower coverage. ", "lab_check": "Too few measurements could be compared to pass or fail our segregation energies at interfaces. Against the only one, a loosely measured enthalpy at Al's interface with Al₂O₃, r²SCAN bound the guest too weakly, by 57% of the measured size.", "clean_interface": {"method": "r²SCAN", "surface_cells_of_wire_and_partner": [4, 9], "angle_between_their_shortest_lattice_vectors_deg": 0.1, "wire_strain_percent": 0, "partner_principal_strains_percent": [0.9, 0.6], "wire_thickness_A": 13.6, "partner_thickness_A": 9.6, "wire_atoms_in_a_full_layer": 12, "wire_atoms_added_at_the_interface": 0, "wires_outer_layers": [{"atoms": 12, "spacing_from_the_partners_first_layer_A": 2.34}], "pairs_across_the_interface": {"Mo-N": {"shortest_A": 3.6}, "Mo-Ti": {"shortest_A": 2.52, "within_3.77_A": {"pairs_per_nm2": 24.0, "mean_A": 3.26}}, "Si-N": {"shortest_A": 3.49}, "Si-Ti": {"shortest_A": 2.47, "within_3.25_A": {"pairs_per_nm2": 19.8, "mean_A": 2.66}}}, "work_of_separation_J_m2": 4.33, "work_of_parting_one_layer_within_the_wire_J_m2": 3.93, "found_by": "learned potentials' searches over translations and the number of the wire's formula units, with the lowest forms relaxed in r²SCAN. The orientation and termination were chosen, and the interface was kept sharp."}, "in_the_perfect_crystal": [{"form": "in place of Mo", "r²SCAN": {"site_without_the_guest": {"neighbours": "10 Si at a mean 2.60 Å and 4 Mo at a mean 3.20 Å", "Voronoi_volume_A3": 13.3}, "guest_to_neighbours_A": {"Si": [2.63, 2.63, 2.67, 2.67, 2.67, 2.67, 2.67, 2.67, 2.67, 2.67], "Mo": [3.2, 3.2, 3.2, 3.2]}, "guest_Voronoi_volume_A3": 14.1, "largest_move_of_the_host_A": 0.07, "guest_Bader_charge_e": 2.08, "guest_Hirshfeld_moment_muB": 0.0}, "PBEsol": {"guest_Hirshfeld_moment_muB": 0.0}, "RPBE": {"guest_Hirshfeld_moment_muB": 0.0}}], "at_the_interface": [{"form": "in place of Mo, 1.1 Å from the plane (the roomiest site)", "such_places_per_nm2": 1.41, "r²SCAN": {"site_without_the_guest": {"neighbours": "1 Ti at a mean 2.52 Å, 8 Si at a mean 2.64 Å and 2 Mo at a mean 3.20 Å", "Voronoi_volume_A3": 14.4}, "guest_off_that_site_A": 0.36, "guest_to_neighbours_A": {"Si": [2.43, 2.45, 2.68, 2.74, 2.74, 2.78, 2.78, 2.86], "Ti": [2.63], "Mo": [2.93, 2.93]}, "guest_Voronoi_volume_A3": 14.4, "largest_move_of_the_host_A": 0.25, "guest_Bader_charge_e": 1.27, "guest_Hirshfeld_moment_muB": 0.0, "segregation_energy_eV": -2.09}, "PBEsol": {"guest_Hirshfeld_moment_muB": 0.0}, "RPBE": {"guest_Hirshfeld_moment_muB": 0.0}}, {"form": "in place of Mo, 1.2 Å from the plane", "such_places_per_nm2": 2.82, "r²SCAN": {"site_without_the_guest": {"neighbours": "8 Si at a mean 2.60 Å, 4 Ti at a mean 3.14 Å and 2 Mo at a mean 3.19 Å", "Voronoi_volume_A3": 14.0}, "guest_to_neighbours_A": {"Si": [2.61, 2.64, 2.64, 2.65, 2.66, 2.67, 2.7, 2.78], "Ti": [2.76, 2.76, 3.42], "Mo": [3.14, 3.23], "N": [3.56, 4.15, 4.15]}, "guest_Voronoi_volume_A3": 14.7, "largest_move_of_the_host_A": 0.12, "guest_Bader_charge_e": 1.4, "guest_Hirshfeld_moment_muB": 0.0, "segregation_energy_eV": -1.24}}, {"form": "in place of Mo, 1.2 Å from the plane", "such_places_per_nm2": 1.41, "r²SCAN": {"site_without_the_guest": {"neighbours": "8 Si at a mean 2.58 Å, 4 Ti at a mean 3.17 Å and 2 Mo at a mean 3.15 Å", "Voronoi_volume_A3": 14.0}, "guest_to_neighbours_A": {"Si": [2.62, 2.62, 2.62, 2.62, 2.62, 2.63, 2.67, 2.68], "Ti": [2.78, 2.78, 3.44, 3.46], "Mo": [3.18, 3.18], "N": [3.54, 4.14, 4.14]}, "guest_Voronoi_volume_A3": 14.5, "largest_move_of_the_host_A": 0.09, "guest_Bader_charge_e": 1.57, "guest_Hirshfeld_moment_muB": 0.0, "segregation_energy_eV": -0.84}}, {"form": "in place of Mo, 3.4 Å from the plane", "such_places_per_nm2": 2.82, "r²SCAN": {"site_without_the_guest": {"neighbours": "10 Si at a mean 2.62 Å and 4 Mo at a mean 3.20 Å", "Voronoi_volume_A3": 13.5}, "guest_to_neighbours_A": {"Si": [2.64, 2.64, 2.65, 2.65, 2.68, 2.68, 2.69, 2.72, 2.8, 2.8], "Mo": [2.98, 2.98, 3.29, 3.38]}, "guest_Voronoi_volume_A3": 14.4, "largest_move_of_the_host_A": 0.18, "guest_Bader_charge_e": 2.0, "guest_Hirshfeld_moment_muB": 0.0, "segregation_energy_eV": -0.38}}, {"form": "in place of Mo, 3.4 Å from the plane (the tightest site)", "such_places_per_nm2": 1.41, "r²SCAN": {"site_without_the_guest": {"neighbours": "10 Si at a mean 2.60 Å and 4 Mo at a mean 3.19 Å", "Voronoi_volume_A3": 13.2}, "guest_to_neighbours_A": {"Si": [2.51, 2.59, 2.62, 2.63, 2.64, 2.66, 2.69, 2.69, 2.7, 2.78], "Mo": [3.15, 3.15, 3.15, 3.15]}, "guest_Voronoi_volume_A3": 13.8, "largest_move_of_the_host_A": 0.12, "guest_Bader_charge_e": 2.1, "guest_Hirshfeld_moment_muB": 0.0, "segregation_energy_eV": -0.08}}], "lowest_form": {"segregation_energy_eV": {"r²SCAN": -2.09, "PBEsol": -2.0, "RPBE": -1.92}, "agreement": "The methods agree on the sign. In r²SCAN, PBEsol and RPBE the interface binds the guest. They span 0.17 eV, or 8% of the largest."}, "cohesion": {"method": "The cell is parted between its two materials by 13 Å of vacuum, with a dipole correction, and relaxed. The change in the work of separation is the guest's energy on the faces less that in its lowest form at the interface (Rice and Wang's measure), so a positive one strengthens it and a negative one embrittles it. This is ideal brittle parting, with no plasticity, and it matters only as far as the guest gathers there. r²SCAN relaxed 2 of the potential's forms on the faces. The two materials stay joined at the cell's second interface.", "lab_check": "This sort missed its lab check, of the sign of a guest's effect on adhesion. With the guest in the lowest form that counted on either face, r²SCAN (in some cases r²SCAN+rVV10) had the right sign in 12 of 13 cases where it lowers a measured adhesion, and in 6 of 11 where it raises one (3 of 11 before we found values on oxides' faces unsound, and stopped counting them). With the guest kept on the wire's face those were 9 of 13 and 9 of 11. Most of the measurements are loose, and a bare face can be far more reactive than a real one.", "doubts": ["Some of these results are doubtful; see the notes after them."], "with_the_guest_on_the_face_of_the_wire": {"form": "in place of Mo, in the outermost plane of the face of MoSi2", "r²SCAN": {"site_without_the_guest": {"neighbours": "8 Si at a mean 2.59 Å and 2 Mo at a mean 3.15 Å"}, "guest_to_neighbours_A": {"Si": [2.59, 2.6, 2.69, 2.69, 2.72, 2.72, 2.72, 2.72], "Mo": [3.1, 3.1]}, "largest_move_of_the_host_A": 0.13, "guest_Bader_charge_e": 1.52, "guest_Hirshfeld_moment_muB": 0.0, "change_in_work_function_eV": 0.2, "segregation_energy_eV": -3.14}, "PBEsol": {"guest_Hirshfeld_moment_muB": 0.0}, "RPBE": {"guest_Hirshfeld_moment_muB": 0.0}, "change_in_work_of_separation_eV_per_guest": {"r²SCAN": -1.05, "PBEsol": -1.06, "RPBE": -0.95}, "at_this_coverage": {"r²SCAN": {"J_m2": -0.24, "percent_of_the_clean_work": -5.5}}, "agreement": "The methods agree on the sign. In r²SCAN, PBEsol and RPBE it lowers the work of separation of the interface. They span 0.11 eV, or 10% of the largest."}, "with_the_guest_on_the_face_of_the_other_material": {"form": "2.1 Å beyond the outermost plane of the face of TiN, with one Mo site left empty on the other face", "r²SCAN": {"site_without_the_guest": {"neighbours": "8 Si at a mean 2.59 Å and 2 Mo at a mean 3.15 Å"}, "guest_to_neighbours_A": {"Ti": [2.69, 2.69, 2.69], "N": [3.63, 3.63, 3.63]}, "largest_move_of_the_host_A": 0.06, "guest_Bader_charge_e": -0.63, "guest_Hirshfeld_moment_muB": 0.14, "change_in_work_function_eV": -0.1, "segregation_energy_eV": -2.09}, "PBEsol": {"guest_Hirshfeld_moment_muB": 0.0}, "RPBE": {"guest_Hirshfeld_moment_muB": 0.03}, "change_in_work_of_separation_eV_per_guest": {"r²SCAN": 0.0, "PBEsol": 0.07, "RPBE": 0.04}, "at_this_coverage": {"r²SCAN": {"J_m2": 0.0, "percent_of_the_clean_work": 0.0}}, "agreement": "In PBEsol it raises the work of this parting, which isn't the easiest. In r²SCAN and RPBE the value is within 0.05 eV of zero. They span 0.07 eV, or 100% of the largest."}, "notes_on_the_results": {"doubts": ["In r²SCAN, PBEsol and RPBE, on the faces, the cell without the guest is magnetic, and the guest can change its moments.", "The clean MoSi2 parts more easily within itself, so this isn't where the joint would break, and its own atoms may also gain by staying on the other face."]}}, "structure": {"about": "The lowest form at the interface, relaxed in r²SCAN, in Å, from the guest outwards. The interface is normal to z.", "cell": [[9.035, 0.0, 0.0], [4.496, 7.837, 0.0], [1.122, 0.65, 23.159]], "atoms": "Al 0.00 0.00 0.00; Si 1.17 0.67 -2.02; Si -1.17 -0.68 -2.05; Ti -0.01 -0.01 2.63; Si 2.28 1.32 0.50; Si 0.04 -2.69 0.51; Si -2.31 1.38 0.51; Si -0.06 2.73 0.53; Si 2.34 -1.41 0.53; Si -2.42 -1.40 0.57; Mo -1.13 1.92 -1.90; Mo 1.11 -1.93 -1.90; Si 1.12 3.26 -1.91; Si 3.39 -0.65 -1.91; Si -3.40 0.65 -1.90; Si -1.13 -3.27 -1.90; Ti 1.48 2.60 2.70; Ti 2.99 -0.01 2.70; Ti -3.01 -0.01 2.70; Ti -1.51 -2.61 2.70; Ti -1.51 2.60 2.72; Ti 1.50 -2.60 2.72; Mo 0.00 0.00 -4.20; N -0.01 1.72 3.84; N 1.48 -0.87 3.84; N -1.50 -0.87 3.84; Mo -3.37 -1.95 -1.95; Mo 3.37 1.95 -1.96; Mo 2.24 3.90 0.30; Mo 4.50 0.01 0.30; Si -0.02 2.60 -4.20; Si 2.25 -1.31 -4.20; Si -2.26 1.31 -4.20; Si 0.01 -2.61 -4.20; Si -2.28 -1.32 -4.24; Si 2.27 1.31 -4.24; N 2.99 1.73 3.82; N -3.02 1.74 3.82; N 0.00 -3.49 3.82; Si 4.51 2.61 0.11; Si -4.55 -2.63 0.08; Ti 1.48 0.86 5.03; Ti -1.51 0.86 5.03; Ti -0.01 -1.74 5.03; Ti 4.48 2.59 2.60; Ti -4.51 -2.61 2.57; N -4.53 -0.88 3.82; N -3.02 -3.49 3.82; Ti -3.02 -1.75 5.01; Ti -0.02 3.49 5.02; Ti 3.02 -1.75 5.02; Mo -4.52 -0.01 -4.20; Mo -2.26 -3.92 -4.20; N -0.01 0.00 6.29; Si -1.11 -0.65 -6.46; Si 1.12 0.65 -6.47; Si 4.49 2.60 -4.20; Si -4.50 -2.61 -4.19; Ti 3.01 3.47 4.99; Ti 4.51 0.88 4.99; Si 5.65 3.27 -1.97; Mo -1.14 1.96 -6.45; Mo 1.13 -1.96 -6.45; Si -5.68 -3.29 -1.98; N 1.48 2.61 6.26; N 3.00 -0.02 6.26; N -1.51 2.61 6.26; N -3.02 -0.02 6.26; N -1.52 -2.61 6.26; N 1.52 -2.61 6.26; Si 1.13 3.26 -6.47; Si 3.40 -0.64 -6.47; Si -3.41 0.65 -6.47; Si -1.14 -3.29 -6.47; Mo -3.39 -1.96 -6.45; Mo 3.38 1.96 -6.47; Ti -1.50 -0.87 7.53; Ti -0.02 1.73 7.55; Ti 1.49 -0.88 7.55; Mo 6.75 3.91 0.26; N -6.01 -3.48 3.82; N 4.50 2.60 6.23; N -4.52 -2.62 6.26; Ti 2.98 1.72 7.46; Ti -3.01 1.73 7.46; Ti 0.00 -3.47 7.46; Ti 5.99 3.47 5.00; Mo 0.01 0.00 -8.70; Ti -4.52 -0.88 7.50; Ti -3.01 -3.49 7.50; Mo -6.77 -3.92 -4.19; N 1.50 0.87 8.71; N -1.52 0.87 8.71; N 0.00 -1.75 8.71; Si -2.28 -1.32 -8.68; Si -0.01 2.60 -8.74; Si 2.25 -1.31 -8.74; Si -2.26 1.31 -8.74; Si 0.01 -2.62 -8.74; Si 2.26 1.31 -8.79; Si 5.63 3.26 -6.46; Si -5.66 -3.28 -6.46; N -3.02 -1.75 8.72; N -0.02 3.47 8.73; N 3.01 -1.75 8.73; N 2.97 3.48 8.65; N 4.50 0.84 8.65; Mo -4.53 0.00 -8.74; Mo -2.25 -3.93 -8.74; Ti 0.01 0.00 9.93; Si -4.49 -2.60 -8.67; Si 4.50 2.60 -8.80; Ti -6.02 -3.49 7.51; Ti -3.03 0.01 9.82; Ti -1.50 -2.64 9.82; Ti -1.56 2.60 9.86; Ti 1.49 -2.65 9.86; Ti 1.52 2.60 9.87; Ti 3.02 0.02 9.87; Si -1.15 -0.67 -10.76; Ti 4.50 2.60 9.63; N 6.02 3.49 8.65; Si 1.09 0.63 -11.05; Mo -1.14 1.95 -10.94; Mo 1.12 -1.96 -10.94; Ti -4.53 -2.62 9.95; Si -3.38 0.61 -11.06; Si -1.15 -3.24 -11.06; Mo -3.38 -1.96 -10.92; Si 1.07 3.32 -11.09; Si 3.42 -0.73 -11.09; Mo 3.38 1.95 -11.01; Mo -6.79 -3.93 -8.70; Si -5.62 -3.26 -10.74; Si 5.70 3.30 -11.08"}, "run_times": ["relaxations with the learned potential PET-MAD, which propose the guest's sites, 3 runs (81 to 135 atoms): 62 to 89 s each on 16 vCPUs (AMD EPYC).", "r²SCAN relaxation, 10 runs (81 to 135 atoms): 60 to 711 s each on 8 vCPUs (AMD EPYC, Intel Xeon).", "r²SCAN single point, with a search for lower electronic states, in the DFT code, 4 runs (81 atoms): 231 to 853 s each on 8 vCPUs (AMD EPYC, Intel Xeon).", "PBEsol stresses of the perfect crystal, for its lattice, in the DFT code (3 atoms): 20 s on 16 vCPUs (AMD EPYC).", "PBEsol single point, with a search for lower electronic states, in the DFT code, 4 runs (81 atoms): 78 to 196 s each on 8 vCPUs (AMD EPYC, Intel Xeon).", "RPBE stresses of the perfect crystal, for its lattice, in the DFT code (3 atoms): 19 s on 16 vCPUs (AMD EPYC).", "RPBE single point, with a search for lower electronic states, in the DFT code, 4 runs (81 atoms): 99 to 208 s each on 8 vCPUs (AMD EPYC, Intel Xeon).", "r²SCAN single point, with a search for lower electronic states, in the DFT code, 2 runs (135 atoms): 37 to 137 s each on one H200.", "r²SCAN single point, with a search for lower electronic states, in the DFT code, 5 runs (135 atoms): 430 to 1,052 s each on 16 vCPUs (AMD EPYC, Intel Xeon).", "PBEsol single point, with a search for lower electronic states, in the DFT code (135 atoms): 262 s on 16 vCPUs (Intel Xeon).", "PBEsol single point, with a search for lower electronic states, in the DFT code, 2 runs (135 atoms): 19 to 51 s each on one H200.", "RPBE single point, with a search for lower electronic states, in the DFT code (135 atoms): 311 s on 16 vCPUs (AMD EPYC).", "RPBE single point, with a search for lower electronic states, in the DFT code, 4 runs (135 to 432 atoms): 21 to 44 s each on one H100.", "r²SCAN relaxation (135 atoms): 44 s on one H200.", "r²SCAN relaxation, 3 runs (135 atoms): 1,473 to 2,957 s each on 16 vCPUs (AMD EPYC, Intel Xeon).", "r²SCAN single point, with a search for lower electronic states, in the DFT code, in which at least one calculation stopped for want of memory, 2 runs: 127 to 164 s each on 16 vCPUs (AMD EPYC, Intel Xeon).", "r²SCAN single point, with a search for lower electronic states, in the DFT code, 2 runs (135 atoms): 3,193 to 3,358 s each on 32 vCPUs (AMD EPYC 9755, Intel Xeon).", "PBEsol single point, with a search for lower electronic states, in the DFT code, in which at least one calculation stopped for want of memory, 2 runs: 156 to 413 s each on 16 vCPUs (AMD EPYC, Intel Xeon).", "PBEsol single point, with a search for lower electronic states, in the DFT code, 2 runs (135 atoms): 1,034 to 1,159 s each on 32 vCPUs (Intel Xeon).", "RPBE single point, with a search for lower electronic states, in the DFT code, in which at least one calculation stopped for want of memory, 2 runs: 259 to 346 s each on 16 vCPUs (Intel Xeon).", "RPBE single point, with a search for lower electronic states, in the DFT code, 2 runs (135 atoms): 618 to 2,122 s each on 32 vCPUs (Intel Xeon).", "rev-vdW-DF2 stresses of the perfect crystal, for its lattice, in the DFT code (3 atoms): 36 s on 16 vCPUs (Intel Xeon).", "rev-vdW-DF2 single point, with a search for lower electronic states, in the DFT code, 2 runs (81 atoms): 112 to 273 s each on 8 vCPUs (AMD EPYC, Intel Xeon).", "r²SCAN relaxation (432 atoms): 21 s on one H100.", "r²SCAN single point, with a search for lower electronic states, in the DFT code, 2 runs (432 atoms): 69 to 109 s each on one H100.", "PBEsol single point, with a search for lower electronic states, in the DFT code, 2 runs (432 atoms): 27 to 35 s each on one H100.", "rev-vdW-DF2 single point, with a search for lower electronic states, in the DFT code, 2 runs (432 atoms): 34 to 42 s each on one H100."]}